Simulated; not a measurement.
{"formula": "Li2InI3", "space_group": "C2/m", "property": "Bader charges", "method": {"name": "r²SCAN+rVV10, with Bader's analysis of the density", "program": "our DFT code", "known_error": "In our tests on over 100 crystals, our DFT code's and VASP's mean charges of an element differed by 0.01 e in the median, and by about 0.3 e at most, in perchlorates, where our DFT code's match a calculation with all the electrons."}, "notes": ["Sites are numbered by element in the order of the structure's list, and are given only where an element's atoms differ by 0.05 e or more.", "A Bader charge is not an oxidation state: in a salt it's usually smaller, and in an alloy it also counts how the atoms share the space.", "Our own script averages the atoms' charges, and gives any maximum of the density on a bond between two like atoms of a non-metal or metalloid to those atoms.", "The values leave out spin–orbit coupling.", "The remaining notes are on the crystal's structure and ground state.", "The gap of a halide in r²SCAN+rVV10 is typically 25 to 35% too narrow, by our tests."], "structure": {"cell": {"a": 26.84, "b": 4.584, "c": 7.07, "beta": 103.91}, "sites": [["Li", "4i", 0.0547, 0, 0.4061], ["Li", "4i", 0.2933, 0, 0.4777], ["In", "4i", 0.3633, 0, 0.098], ["I", "4i", 0.0477, 0, 0.7911], ["I", "4i", 0.2321, 0, 0.7386], ["I", "4i", 0.3952, 0, 0.6599]], "relaxed_in": "r²SCAN+rVV10", "starting_structure": "a calculated one from the Alexandria database"}, "values": {"mean_charges_e": {"Li": 0.89, "In": 0.64, "I": -0.81}, "charges_of_unlike_sites_e": {"I1": -0.74, "I2": -0.85, "I3": -0.83}, "mean_basin_volumes_Å3": {"Li": 4.1, "In": 33.3, "I": 55.2}}, "ground_state": {"method": "r²SCAN+rVV10", "program": "our DFT code", "energy_above_hull_meV_per_atom": 49, "magnetic_order": "none"}, "run_times": {"this_property": ["Our DFT code, r²SCAN+rVV10 single point with Bader charges (12 atoms, 96 k-points): 17 s on 16 vCPUs (Intel Xeon)."]}}